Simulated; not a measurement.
{"material": "amorphous Y₀.₉Si₀.₁O₁.₅₅ on GaN", "family": "amorphous insulators on GaN and silicon carbide", "design": {"channel": "GaN", "host": "Y", "guest": "Si", "share": 0.1, "nitrogen": 0}, "what": "one cell of amorphous Y₀.₉Si₀.₁O₁.₅₅", "formula": "Y36O62Si4", "method": "Quenched from the melt with the learned potential PET-MAD, which also gave the vibrations, and relaxed with its cell in r²SCAN (our DFT code). The gap with vibrations is from one snapshot, so its difference from the gap at rest is noisy. A gap is at Γ. It passes over one filled level for every 20 anions, and up to as many empty ones that are spread over fewer than ten atoms. The optical permittivity is from r²SCAN in VASP.", "check_against_measurements": {"summary": "Barriers for holes were compared with 18 photoemission values from three groups, mostly of simple oxides on GaN. A change of insulator within one group's values was 0.63 eV off, against 1.03 eV for predicting no change, but among the metal oxides alone it was hardly better than predicting no change. Barriers for electrons failed the same check (1.6 eV off, no better than no change), and oxynitrides, the interface's own dipole and the other properties are unchecked.", "properties": {"barrier for holes": {"bar": "missed, with an error in a change of 0.63 eV, where 0.5 was allowed and predicting no change gives 1.03", "least_change_taken_as_resolved": "0.65 eV"}}, "failed": {"barrier for electrons": "an error in a change of 1.63 eV, against a bar of 0.50 and 1.60 for predicting no change"}}, "known_limit": "Against 12 measured cases on GaN and SiC, ten of this method's conduction edges were within about 0.8 eV, as often high as low. MgO's was about 3 eV too low, and that of an oxide of Al and Ti 1.5 eV too high. So a change in the barrier for electrons between insulators was no better than predicting none.", "caveats": ["By our own rule, a cell is partly crystallised if its cations' strongest Bragg peak is over half a perfect crystal's. Glassy ones have 0.15 to 0.4 of it, and some lie between.", "The hybrid's gaps of these glasses can miss those of real films by about 2 eV either way. Silica's is 9.9 eV against a measured 8.9 (Afanas'ev and Stesmans, 2000), and MgO's barriers on GaN are 2.3 eV for holes and 0.1 for electrons, against a measured 1.2 and 2.8 (Supardan and colleagues, 2019)."], "quench_ps": 13.8, "partly_crystallised": false, "density_g_cm3": 4.772, "optical_permittivity_zz": 3.632, "gap_ev": {"r2scan": 3.968, "hse06": 4.964, "dielectric_dependent_pbe0": 5.921, "dielectric_dependent_pbe0_with_vibrations": 5.605}, "cations": {"Si": {"anions_around": 4.0, "median_bond_angstrom": 1.635}, "Y": {"anions_around": 6.222, "median_bond_angstrom": 2.287}}, "largest_force_left_ev_angstrom": 0.039, "structure_from_learned_potential": {"lattice_angstrom": [[11.449, 0.0, 0.0], [0.0, 11.449, 0.0], [0.0, 0.0, 11.449]], "sites_fractional": [["Si", 0.8889, 0.2178, 0.2531], ["Y", 0.4507, 0.0422, 0.3788], ["O", 0.8379, 0.6875, 0.4329], ["Y", 0.6637, 0.4355, 0.6615], ["Y", 0.9438, 0.5408, 0.884], ["O", 0.371, 0.9833, 0.9831], ["O", 0.7295, 0.87, 0.8638], ["Y", 0.7283, 0.0055, 0.2203], ["O", 0.2552, 0.676, 0.7743], ["O", 0.1834, 0.9582, 0.1248], ["Si", 0.2456, 0.9186, 0.0065], ["O", 0.4538, 0.4271, 0.3484], ["O", 0.6813, 0.3784, 0.3085], ["Y", 0.4468, 0.1468, 0.0681], ["Y", 0.2009, 0.5649, 0.639], ["Y", 0.0664, 0.1127, 0.8571], ["Y", 0.1348, 0.8249, 0.7431], ["Y", 0.7554, 0.4106, 0.1318], ["O", 0.5386, 0.2229, 0.395], ["O", 0.5452, 0.5693, 0.7947], ["Y", 0.4306, 0.8184, 0.1784], ["O", 0.6588, 0.3337, 0.8343], ["O", 0.8097, 0.5764, 0.2184], ["O", 0.973, 0.7365, 0.804], ["O", 0.1946, 0.4463, 0.2109], ["Y", 0.7911, 0.2055, 0.8993], ["O", 0.3075, 0.1443, 0.4622], ["O", 0.0177, 0.1567, 0.2465], ["Si", 0.5518, 0.329, 0.3029], ["O", 0.0364, 0.9869, 0.6895], ["Y", 0.2149, 0.796, 0.435], ["Y", 0.6943, 0.1623, 0.522], ["O", 0.3388, 0.8967, 0.3265], ["Y", 0.898, 0.8344, 0.9694], ["Y", 0.8025, 0.4939, 0.4067], ["O", 0.3576, 0.6434, 0.2222], ["O", 0.1574, 0.9369, 0.8984], ["O", 0.3571, 0.133, 0.2303], ["O", 0.1237, 0.9645, 0.4261], ["Y", 0.2252, 0.3572, 0.8699], ["Y", 0.697, 0.6965, 0.7923], ["O", 0.519, 0.3045, 0.166], ["O", 0.5503, 0.9831, 0.1452], ["O", 0.1044, 0.6821, 0.3076], ["Y", 0.7107, 0.841, 0.4675], ["O", 0.299, 0.622, 0.4733], ["O", 0.4088, 0.2747, 0.9072], ["O", 0.4801, 0.8412, 0.7734], ["O", 0.1005, 0.7195, 0.5809], ["O", 0.6329, 0.0017, 0.3878], ["Y", 0.1873, 0.0849, 0.5943], ["O", 0.8178, 0.1599, 0.3602], ["Y", 0.1671, 0.6442, 0.1135], ["Y", 0.5707, 0.9289, 0.9422], ["O", 0.298, 0.8927, 0.6187], ["O", 0.7908, 0.6499, 0.9548], ["Y", 0.4873, 0.6354, 0.4193], ["O", 0.6338, 0.5481, 0.5049], ["O", 0.1415, 0.2416, 0.988], ["Y", 0.9196, 0.7423, 0.2603], ["O", 0.8163, 0.5476, 0.723], ["O", 0.507, 0.8081, 0.5392], ["O", 0.3523, 0.5098, 0.9734], ["O", 0.8019, 0.0052, 0.5461], ["O", 0.7759, 0.7925, 0.6435], ["O", 0.085, 0.4591, 0.7511], ["O", 0.8042, 0.1915, 0.1389], ["Y", 0.6765, 0.6812, 0.117], ["Y", 0.9183, 0.6656, 0.6055], ["Y", 0.9512, 0.0393, 0.4416], ["Y", 0.0515, 0.3562, 0.103], ["O", 0.0992, 0.5029, 0.9966], ["O", 0.9848, 0.498, 0.4976], ["O", 0.0095, 0.7348, 0.0863], ["O", 0.2009, 0.2064, 0.7432], ["O", 0.7081, 0.1227, 0.7247], ["O", 0.6001, 0.1169, 0.9443], ["O", 0.5798, 0.7415, 0.2874], ["O", 0.5919, 0.5068, 0.0843], ["O", 0.8985, 0.03, 0.9118], ["Y", 0.9845, 0.3321, 0.6244], ["Y", 0.1456, 0.5076, 0.3847], ["Si", 0.4436, 0.8904, 0.6407], ["Y", 0.4018, 0.6828, 0.8829], ["O", 0.4861, 0.028, 0.6275], ["O", 0.937, 0.2365, 0.7843], ["O", 0.8825, 0.3825, 0.9944], ["O", 0.7891, 0.3362, 0.5539], ["O", 0.5215, 0.3018, 0.6275], ["O", 0.282, 0.7788, 0.0221], ["Y", 0.528, 0.1742, 0.7693], ["Y", 0.8313, 0.9701, 0.7273], ["O", 0.5304, 0.7565, 0.0138], ["O", 0.2232, 0.4042, 0.5299], ["Y", 0.3869, 0.4731, 0.1629], ["Y", 0.1913, 0.066, 0.274], ["Y", 0.381, 0.3104, 0.5002], ["Y", 0.5273, 0.429, 0.9242], ["O", 0.0424, 0.1867, 0.5231], ["O", 0.8568, 0.907, 0.3338], ["O", 0.9136, 0.3588, 0.2565], ["O", 0.7832, 0.8445, 0.1235]]}, "structure_after_r2scan": {"lattice_angstrom": [[11.332, 0.027, -0.07], [0.027, 11.379, -0.076], [-0.07, -0.076, 11.617]], "sites_fractional": [["Si", 0.8903, 0.2186, 0.2568], ["Y", 0.453, 0.0476, 0.3512], ["O", 0.837, 0.6854, 0.4384], ["Y", 0.6621, 0.4327, 0.6646], ["Y", 0.9374, 0.5419, 0.8827], ["O", 0.3811, 0.9749, 0.9872], ["O", 0.7298, 0.8746, 0.855], ["Y", 0.7228, 0.0163, 0.2272], ["O", 0.2547, 0.6698, 0.7744], ["O", 0.1846, 0.9613, 0.1173], ["Si", 0.2505, 0.9175, 0.004], ["O", 0.4514, 0.4285, 0.3435], ["O", 0.6818, 0.3839, 0.3073], ["Y", 0.4367, 0.1507, 0.0636], ["Y", 0.2006, 0.5625, 0.6358], ["Y", 0.0723, 0.1138, 0.8519], ["Y", 0.137, 0.8232, 0.7443], ["Y", 0.7569, 0.4107, 0.1354], ["O", 0.5414, 0.2248, 0.3864], ["O", 0.5431, 0.5611, 0.7963], ["Y", 0.4271, 0.8133, 0.1783], ["O", 0.6591, 0.3317, 0.8324], ["O", 0.8137, 0.5787, 0.2209], ["O", 0.9723, 0.7408, 0.8062], ["O", 0.1907, 0.45, 0.2075], ["Y", 0.7955, 0.2069, 0.8972], ["O", 0.3147, 0.1357, 0.4595], ["O", 0.014, 0.1458, 0.2537], ["Si", 0.5521, 0.3321, 0.2981], ["O", 0.0425, 0.9877, 0.6899], ["Y", 0.2218, 0.7965, 0.4425], ["Y", 0.6918, 0.1626, 0.5253], ["O", 0.332, 0.8994, 0.3204], ["Y", 0.8933, 0.8391, 0.9689], ["Y", 0.8033, 0.4904, 0.4136], ["O", 0.3529, 0.6431, 0.2205], ["O", 0.1688, 0.941, 0.8927], ["O", 0.3403, 0.1524, 0.2217], ["O", 0.1217, 0.9596, 0.4285], ["Y", 0.2262, 0.362, 0.8667], ["Y", 0.6861, 0.7031, 0.7854], ["O", 0.5214, 0.3064, 0.1623], ["O", 0.5356, 1.0, 0.1686], ["O", 0.1076, 0.6799, 0.3123], ["Y", 0.7067, 0.841, 0.467], ["O", 0.301, 0.6182, 0.4729], ["O", 0.4087, 0.2734, 0.9037], ["O", 0.4876, 0.8155, 0.7672], ["O", 0.1005, 0.7198, 0.5821], ["O", 0.6308, 0.0058, 0.3959], ["Y", 0.192, 0.0819, 0.5924], ["O", 0.8148, 0.1642, 0.3612], ["Y", 0.1605, 0.649, 0.1171], ["Y", 0.5933, 0.9294, 0.9683], ["O", 0.2993, 0.8842, 0.6207], ["O", 0.7877, 0.6577, 0.9525], ["Y", 0.4885, 0.6318, 0.4174], ["O", 0.6317, 0.544, 0.5081], ["O", 0.1446, 0.2469, 0.9831], ["Y", 0.9256, 0.7362, 0.2752], ["O", 0.8124, 0.5501, 0.724], ["O", 0.5067, 0.8055, 0.5356], ["O", 0.3522, 0.5054, 0.9732], ["O", 0.8047, 0.0036, 0.5445], ["O", 0.7728, 0.7923, 0.6413], ["O", 0.0843, 0.4623, 0.7499], ["O", 0.8042, 0.1952, 0.1433], ["Y", 0.6805, 0.6834, 0.1162], ["Y", 0.9173, 0.6651, 0.6104], ["Y", 0.9501, 0.0394, 0.438], ["Y", 0.0513, 0.3589, 0.0983], ["O", 0.0933, 0.5095, 0.9977], ["O", 0.9896, 0.4975, 0.5016], ["O", 0.9977, 0.7442, 0.0987], ["O", 0.2031, 0.2089, 0.7389], ["O", 0.7144, 0.1236, 0.7251], ["O", 0.6021, 0.1183, 0.9508], ["O", 0.5804, 0.7413, 0.2869], ["O", 0.5958, 0.5101, 0.0847], ["O", 0.9039, 0.0321, 0.9076], ["Y", 0.9886, 0.3304, 0.6253], ["Y", 0.1486, 0.503, 0.3842], ["Si", 0.4466, 0.8802, 0.6451], ["Y", 0.4017, 0.6805, 0.8845], ["O", 0.4865, 0.0178, 0.6524], ["O", 0.9411, 0.2411, 0.7845], ["O", 0.8798, 0.3838, 0.9945], ["O", 0.7916, 0.3373, 0.5549], ["O", 0.5296, 0.2873, 0.6212], ["O", 0.2773, 0.7751, 0.021], ["Y", 0.5313, 0.1678, 0.7729], ["Y", 0.8351, 0.9696, 0.7242], ["O", 0.5276, 0.7556, 0.0195], ["O", 0.2278, 0.3998, 0.528], ["Y", 0.3817, 0.4711, 0.1599], ["Y", 0.1898, 0.058, 0.2738], ["Y", 0.3863, 0.3042, 0.4959], ["Y", 0.5305, 0.4267, 0.9268], ["O", 0.044, 0.1831, 0.5234], ["O", 0.8485, 0.904, 0.3252], ["O", 0.9212, 0.359, 0.2587], ["O", 0.7454, 0.8741, 0.0945]]}, "run_times": ["r²SCAN and HSE06 on the channel's crystal in our DFT code (4 atoms): 11 s on 16 vCPUs (Intel Xeon).", "melt, quench and vibrations of the glass with PET-MAD, 6 runs (102 atoms): 940 to 2,115 s each on 4 vCPUs (AMD EPYC, Intel Xeon).", "r²SCAN relaxation of the glass in our DFT code, 6 runs (102 atoms): 167 to 469 s each on 16 vCPUs (AMD EPYC, Intel Xeon).", "levels of the glass in our DFT code, once with HSE06 and twice with dielectric-dependent PBE0, 6 runs (102 atoms): 212 to 444 s each on 16 vCPUs (AMD EPYC, Intel Xeon).", "melt and quench of the insulator on the channel with PET-MAD, 10 runs (279 atoms): 1,203 to 3,308 s each on 16 vCPUs (AMD EPYC).", "r²SCAN relaxation of the stack in our DFT code, 10 runs (369 atoms): 279 to 573 s each on 16 vCPUs (AMD EPYC, Intel Xeon)."]}